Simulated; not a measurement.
{"formula": "La2Hf2O7", "space_group": "Fd-3m", "property": "relaxed structure and ground state", "method": {"name": "MS2", "program": "VASP 6.6.1", "in_general": "The crystal is relaxed with density functional theory in VASP, a plane-wave PAW code, using MS2, a meta-GGA functional, with spin. DFT starts from a learned potential's guess (PET-MAD or PET-OMat) where that lies near the starting structure, and from the starting structure too where the guess goes far. A few collinear magnetic orders are tried wherever a moment survives, and the relaxation keeps the starting symmetry unless such an order lowers it. All this is at 0 K, for perfectly ordered crystals, without zero-point energy, spin–orbit coupling, a Hubbard U or long-range dispersion forces. VASP gives the energies, forces and stresses, and our own optimiser moves the atoms and the cell, with the stress corrected for the finite cutoff. In our tests, runs on one structure settled in states up to 0.17 eV per atom apart, and volumes were up to 8% too small."}, "values": {"volume_Å3_per_atom": 14.03, "density_g_per_cm3": 8.03, "formation_energy_eV_per_atom": -3.627, "band_gap_eV": 4.61, "least_direct_gap_eV": 4.64, "magnetic_order": "none"}, "structure": {"origin_choice": 2, "cell": {"a": 10.728}, "sites": [["La", "16c", 0, 0, 0], ["Hf", "16d", 0.5, 0.5, 0.5], ["O", "8a", 0.125, 0.125, 0.125], ["O", "48f", 0.4194, 0.125, 0.125]], "relaxed_in": "MS2", "starting_structure": "a calculated one from the Materials Project", "before_relaxation": {"space_group": "Fd-3m", "origin_choice": 2, "cell": {"a": 10.739}, "sites": [["La", "16c", 0, 0, 0], ["Hf", "16d", 0.5, 0.5, 0.5], ["O", "8a", 0.125, 0.125, 0.125], ["O", "48f", 0.4205, 0.125, 0.125]]}}, "notes_on_the_results": {"notes": ["Relaxed La₂Hf₂O₇: space group Fd-3m, 22 atoms in the primitive cell, 14.03 Å³ per atom, 8.03 g/cm³", "Neighbours: La has 8 O (2 at 2.32 and 6 at 2.63 Å, the nearest two 180° apart). Hf has 6 O at 2.08 Å [HfO₆ octahedron, angles 83 to 97°]. O1 has 4 La at 2.32 Å. O2 has 2 Hf at 2.08 Å (131° apart) and 2 La at 2.63 Å. The shortest La–La distance is 3.79 Å, La–Hf 3.79 Å and Hf–Hf 3.79 Å.", "Formation energy: −3.627 eV per atom, from double hcp La (space group P6_3/mmc), hcp Hf (space group P6_3/mmc) and O₂ molecules.", "Magnetism: no moments survive from a start with parallel spins.", "Band gap (MS2): 4.61 eV, indirect, from Γ to a point near k = (0.89, 0, 0). The least direct gap is 4.64 eV, at Γ. Here k is in the reciprocal axes of the conventional cell."]}, "run_times": {"this_calculation": ["The learned potential PET-MAD, first guess at the structure, which DFT may not use (22 atoms): 8 s on 4 vCPUs (AMD EPYC).", "VASP, MS2 single point, 2 runs (22 atoms): 7.4 min (16 k-points, spin-polarised, light settings) and 18 min (4×4×4 k-mesh) on 4 vCPUs (AMD EPYC).", "The learned potential PET-OMat, finite-difference Hessian to precondition DFT's relaxation (22 atoms): 11 s on 4 vCPUs (AMD EPYC).", "VASP, MS2 relaxation (22 atoms, 16 k-points, 3 steps): 12 min on 4 vCPUs (AMD EPYC).", "VASP, MS2 single point with band energies (22 atoms, 3×3×3 k-mesh, bands at 31 k-points): 30 min on 4 vCPUs (AMD EPYC).", "Together these used 4.5 vCPU-hours."]}}